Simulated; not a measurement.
{"title": "The residual resistivity of CuAl (space group C2/m) with F on sites of Cu, 6.0 for each 100 of all its sites, which is 12% of its Cu sites", "composition, at.%": {"Al": 50.0, "Cu": 44.0, "F": 6.0}, "the perfect crystal": "CuAl (space group C2/m), C2/m (12)", "series": ["The residual resistivity of CuAl (space group C2/m) with F on sites of Cu", "The residual resistivity of CuAl (space group C2/m) with defects, about 6 for each 100 of all the crystal's sites", "The residual resistivity of aluminides with F on sites of the other element, about 6 for each 100 of all the crystal's sites"], "method": "The Kubo–Greenwood formula, summed by our own script on the levels and velocities of plane-wave PAW DFT in VASP 6.6.1, in r²SCAN, PBEsol and LDA, all on structures that PBEsol relaxed at 520 eV on 2×2×2 k-points. Each method has one self-consistent run on each cell, on 8 other inequivalent k-points, at 400 eV, with a Gaussian smearing of 0.1 eV and the PBE PAW datasets F, Al and Cu. The runs have no spin, and no moments were tried. A periodic cell conducts perfectly by itself, so each one's conductivity, as a mean over directions, was summed with an added scattering rate η of 0.1 to 0.5 eV (a Lorentzian's half width), and fitted to 1/(ρ + aη) + cη. The result is the cells' mean ρ, and the extrapolation is our own. The atoms are at rest, so it leaves out phonons, as well as grain boundaries, surfaces, spin–orbit coupling and localisation beyond the cell.", "structures found by": "Three supercells of different shapes each had 100 Al and 100 Cu sites. In each, 12 random Cu atoms were replaced by F. Each cell was shaken and relaxed on the learned potential PET-MAD, and PBEsol then relaxed its atoms and its cell. The disorder is frozen in, and wasn't annealed. We didn't calculate whether the crystal would hold so much, or would hold it in this form, so a real film may instead have other defects, clusters or a second phase.", "our tests": "We compared about 680 of our results with about 3 defects for each 100 sites, in PBEsol, with the dilute limit by another method and program, which they needn't match exactly. In hosts with ample carriers, about 530 defects with no spin gave a median of 0.99 times that limit, with four fifths between 0.78 and 1.22 times, and all between 0.3 and 2.5. Another 70 weak scatterers, whose limit is under 5 µΩ·cm, gave 0.8 to 2.3 times, and 34 that were run with spin 0.2 to 1.9. In semimetals and other hosts with few carriers, 46 gave 0.1 to 3.3 times. That leaves out the cases that we call unresolved and ten whose guests lay in another place, and no larger amount was compared. The functionals share these errors, so their spread is no bound on them.", "lab check": "This method narrowly passed its lab check on crystals. r²SCAN (or PBEsol, for three with moments) was off by a factor of 1.32 on average, where our limit for passing is 1.35, against the measured residual resistivities of 21 crystals with 2 to 26% of vacancies or solutes. It gave 0.6 to 1.3 times the measured value, but 3.5 times for one nitride whose perfect crystal is unstable. It put in the right order all ten pairs that differ only in amount, and whose measured values differ by over 20%. None had interstitials or exchanged atoms, and none was of NiAl, TiN, Ru, Mo, Rh or Ir.", "doubts": ["Some of these results are doubtful; see the notes after them."], "results": {"r²SCAN": {"the residual resistivity, in µΩ·cm": 68.8, "the same from each cell alone, µΩ·cm": [68.1, 61.3, 77.0], "the same from η of 0.2 to 0.6 eV, µΩ·cm": 73.5, "the same for the perfect crystal, which should give zero, µΩ·cm": 1.1, "states at the Fermi level, per eV and atom": 0.21, "the perfect crystal's states there": 0.17}, "PBEsol": {"the residual resistivity, in µΩ·cm": 65.7, "the same from each cell alone, µΩ·cm": [64.7, 59.1, 73.4], "the same from η of 0.2 to 0.6 eV, µΩ·cm": 69.8, "the same for the perfect crystal, which should give zero, µΩ·cm": 1.1, "states at the Fermi level, per eV and atom": 0.23, "the perfect crystal's states there": 0.19}, "LDA": {"the residual resistivity, in µΩ·cm": 65.3, "the same from each cell alone, µΩ·cm": [64.2, 58.3, 73.3], "the same from η of 0.2 to 0.6 eV, µΩ·cm": 69.2, "the same for the perfect crystal, which should give zero, µΩ·cm": 1.1, "states at the Fermi level, per eV and atom": 0.23, "the perfect crystal's states there": 0.19}}, "the methods' range, as % of their mean": 5, "the resistivity over the number of defects for each 100 of all the sites, µΩ·cm": {"r²SCAN": 11, "PBEsol": 11, "LDA": 11}, "each element's rough share of the states at the Fermi level within the atoms' spheres, in r²SCAN, %": {"Al": 28, "Cu": 70, "F": 2}, "the relaxed cells, in PBEsol": {"density, g/cm³": 5.12, "the perfect crystal's density, g/cm³": 5.49, "swelling over the perfect crystal with as many sites, % by volume (unsure by 0.5 points or more)": 1.0, "the largest principal strain of any cell against the perfect crystal, at equal volumes, % (unsure by up to 2 points)": 0.8, "rms move of the atoms from their sites, Å": 0.41, "shortest and typical distance from an atom of the first element to the nearest of the second, Å": {"F–F": [2.3, 3.51], "F–Cu": [2.48, 2.91], "F–Al": [1.78, 1.84], "Cu–Cu": [2.42, 2.53], "Cu–Al": [2.34, 2.46], "Al–Al": [2.63, 2.8]}}, "the first cell": {"vectors, Å": [[-1.841, 6.102, 11.243], [3.958, 12.238, -5.63], [-14.137, 2.02, -5.645]], "atoms, Å": [["F", -5.34, 17.28, 3.13], ["F", -1.21, 11.13, 1.7], ["F", -9.8, 6.83, -1.3], ["F", -4.8, 15.57, 4.57], ["F", -5.58, 3.42, 3.01], ["F", -6.77, 5.39, -0.96], ["F", 0.04, 6.8, 3.08], ["F", -3.69, 5.71, 8.4], ["F", -5.67, 10.93, -7.01], ["F", -2.11, 7.1, 4.26], ["F", -3.96, 6.64, 5.87], ["F", -7.61, 7.03, -2.42], ["Al", -7.79, 16.17, 2.69], ["Al", -10.12, 10.19, -8.66], ["Al", -3.9, 16.17, 3.11], ["Al", -9.55, 10.23, -5.59], ["Al", -4.49, 16.34, 0.0], ["Al", -4.13, 12.27, -2.66], ["Al", -8.08, 12.25, -3.01], ["Al", -0.05, 12.16, -2.71], ["Al", -7.45, 12.22, 0.0], ["Al", -0.62, 12.17, -5.75], ["Al", -8.07, 12.14, 2.87], ["Al", -12.0, 12.26, 2.64], ["Al", -3.93, 12.19, 2.99], ["Al", -9.53, 6.18, -5.62], ["Al", -4.48, 12.24, 0.16], ["Al", -2.05, 14.16, 2.93], ["Al", -6.03, 13.96, 2.46], ["Al", -12.01, 16.28, -2.58], ["Al", -3.59, 8.2, -5.57], ["Al", 1.58, 14.24, 0.05], ["Al", -4.11, 8.19, -2.75], ["Al", -8.07, 8.61, -3.28], ["Al", -0.05, 8.24, -2.61], ["Al", -7.47, 8.13, 0.29], ["Al", -2.47, 14.3, 5.73], ["Al", -8.13, 8.27, 2.98], ["Al", -12.02, 8.2, 2.67], ["Al", -4.17, 8.25, 2.96], ["Al", -11.39, 8.14, 5.69], ["Al", -4.69, 8.07, 0.04], ["Al", 2.03, 10.21, -2.84], ["Al", -2.07, 10.21, -3.24], ["Al", -8.19, 12.21, -8.21], ["Al", -1.44, 10.31, -0.08], ["Al", -10.59, 18.34, 0.05], ["Al", -2.16, 10.08, 3.06], ["Al", -6.09, 10.19, 2.61], ["Al", -12.11, 12.34, -2.54], ["Al", -5.25, 10.13, 5.63], ["Al", 1.48, 10.26, 0.0], ["Al", -4.07, 4.19, -2.76], ["Al", -8.18, 3.78, -3.09], ["Al", -1.82, 10.32, 8.8], ["Al", -7.63, 4.14, 0.03], ["Al", -2.46, 10.13, 5.78], ["Al", -10.06, 14.28, -2.83], ["Al", 0.03, 12.38, 2.55], ["Al", -6.09, 14.31, -2.56], ["Al", 0.65, 12.25, 5.61], ["Al", -6.62, 14.2, -5.55], ["Al", -12.13, 8.19, -8.41], ["Al", -2.03, 6.18, -3.03], ["Al", -10.01, 14.29, 3.01], ["Al", -1.45, 6.19, -0.05], ["Al", -10.6, 14.27, 0.04], ["Al", -3.92, 16.31, -2.72], ["Al", -8.05, 16.32, -3.05], ["Al", -4.04, 4.43, 3.18], ["Al", -7.41, 16.32, -0.11], ["Al", -4.46, 4.13, 0.1], ["Al", -1.73, 6.1, 2.77], ["Al", -6.04, 6.42, 2.36], ["Al", -12.15, 8.09, -2.37], ["Al", -5.51, 5.83, 5.24], ["Al", -12.7, 8.22, -5.56], ["Al", -5.72, 6.13, 8.48], ["Al", -5.87, 18.84, 2.33], ["Al", -2.03, 6.53, 8.9], ["Al", -3.43, 12.29, -5.38], ["Al", -2.22, 6.15, 5.81], ["Al", -10.21, 10.16, -2.71], ["Al", 0.01, 8.6, 2.42], ["Al", -6.07, 10.29, -2.48], ["Al", -13.54, 10.2, 0.15], ["Al", -6.61, 10.33, -5.54], ["Al", -13.96, 10.31, 2.96], ["Al", -3.87, 8.64, 7.96], ["Al", -10.07, 10.23, 3.08], ["Al", -1.48, 2.0, -0.13], ["Al", -10.61, 10.1, -0.01], ["Al", 1.83, 14.24, -2.74], ["Al", -2.0, 13.94, -3.22], ["Al", -12.08, 4.04, -2.51], ["Al", -1.55, 14.14, 0.22], ["Al", -12.72, 4.12, -5.47], ["Al", -9.9, 5.97, -2.86], ["Al", 0.03, 3.79, 2.59], ["Al", -6.01, 6.1, -2.47], ["Al", -13.57, 6.23, -0.14], ["Al", -6.68, 6.17, -5.52], ["Al", -10.12, 18.37, -2.79], ["Al", 0.09, 15.98, 2.44], ["Al", -10.12, 6.13, 3.11], ["Al", 0.63, 16.37, 5.52], ["Al", -10.66, 6.18, 0.21], ["Al", -6.24, 14.08, -8.26], ["Al", -10.1, 14.31, -8.68], ["Al", -6.01, 2.15, -2.51], ["Al", -9.53, 14.28, -5.63], ["Al", -8.51, 8.2, 5.76], ["Cu", -12.02, 16.3, 0.01], ["Cu", -9.83, 16.31, 1.37], ["Cu", -11.89, 10.22, -6.91], ["Cu", -2.16, 16.32, 1.33], ["Cu", -8.12, 12.27, -5.58], ["Cu", -5.95, 12.28, -4.18], ["Cu", -2.12, 12.28, -1.36], ["Cu", -9.85, 12.21, -1.24], ["Cu", 1.81, 12.23, -4.35], ["Cu", -12.05, 12.23, 0.03], ["Cu", -9.92, 12.21, 1.36], ["Cu", -6.06, 12.2, 4.29], ["Cu", -11.87, 6.18, -6.72], ["Cu", -6.02, 14.26, -0.04], ["Cu", -3.88, 14.35, 1.4], ["Cu", -0.02, 14.29, 4.29], ["Cu", -7.74, 14.16, 4.25], ["Cu", -10.25, 16.32, -4.36], ["Cu", -8.05, 8.25, -5.71], ["Cu", -5.84, 8.3, -4.44], ["Cu", -2.15, 8.23, -1.35], ["Cu", -0.08, 14.29, 6.92], ["Cu", -12.15, 8.19, 0.13], ["Cu", -9.94, 8.2, 1.45], ["Cu", -6.18, 8.16, 4.39], ["Cu", -13.8, 8.18, 4.38], ["Cu", -2.25, 8.21, 1.27], ["Cu", 0.15, 10.24, -4.36], ["Cu", -10.27, 12.23, -6.95], ["Cu", -3.76, 10.23, -1.21], ["Cu", -8.18, 18.28, 1.32], ["Cu", -6.06, 10.16, 0.04], ["Cu", -3.96, 10.16, 1.37], ["Cu", -0.09, 10.17, 4.37], ["Cu", -7.73, 10.23, 4.51], ["Cu", -10.33, 12.25, -4.31], ["Cu", -9.98, 10.23, 5.65], ["Cu", -6.03, 4.18, -4.14], ["Cu", -2.14, 4.14, -1.29], ["Cu", -9.87, 3.93, -1.26], ["Cu", -0.09, 10.27, 6.98], ["Cu", 0.1, 12.35, -0.23], ["Cu", -11.98, 14.25, -4.28], ["Cu", -8.21, 14.27, -1.34], ["Cu", -1.69, 12.2, 4.46], ["Cu", -4.29, 14.31, -4.26], ["Cu", -3.93, 12.28, 5.66], ["Cu", -1.73, 12.27, 7.02], ["Cu", -10.26, 8.21, -6.91], ["Cu", -3.75, 6.18, -1.22], ["Cu", -8.27, 14.23, 1.22], ["Cu", -12.03, 4.12, 0.02], ["Cu", -9.87, 4.1, 1.37], ["Cu", -9.81, 16.32, -1.26], ["Cu", -2.23, 4.07, 1.39], ["Cu", -3.79, 6.17, 1.4], ["Cu", -7.8, 6.15, 4.22], ["Cu", -10.35, 8.16, -4.27], ["Cu", -9.93, 6.12, 5.59], ["Cu", -7.53, 6.19, 6.77], ["Cu", -14.32, 8.2, 1.5], ["Cu", 0.0, 8.25, -0.05], ["Cu", -11.95, 10.27, -4.32], ["Cu", -8.23, 10.19, -1.3], ["Cu", -4.33, 10.29, -4.2], ["Cu", -1.65, 8.27, 7.15], ["Cu", -12.12, 10.21, 4.39], ["Cu", -3.74, 2.08, -1.39], ["Cu", -8.33, 10.21, 1.27], ["Cu", -5.99, 2.15, 0.0], ["Cu", -3.75, 1.91, 1.14], ["Cu", -10.27, 16.28, -6.96], ["Cu", -3.81, 14.25, -1.2], ["Cu", -10.39, 4.04, -4.31], ["Cu", -0.02, 4.14, 0.11], ["Cu", -11.97, 6.2, -4.12], ["Cu", -1.75, 4.06, 4.3], ["Cu", -4.35, 6.13, -4.34], ["Cu", 0.03, 16.12, -0.04], ["Cu", -1.7, 4.02, 6.89], ["Cu", -8.23, 18.38, -1.29], ["Cu", -1.7, 16.23, 4.29], ["Cu", -8.32, 6.14, 1.52], ["Cu", -10.17, 14.28, -11.22], ["Cu", -11.96, 2.02, -4.27], ["Cu", -4.21, 14.25, -6.9], ["Cu", 2.29, 12.22, -1.32], ["Cu", -6.14, 8.26, 6.99]]}, "notes_on_the_results": {"doubts": ["In the relaxation up to 13 of a cell's atoms on sites moved by over 0.6 Å, so many of its defects may have changed their form, and the name says only how they began."]}, "run_times": ["relaxations with the learned potential PET-MAD, and not DFT, 4 runs (200 atoms): 27 to 112 s each on 4 vCPUs (AMD EPYC, Intel Xeon).", "PBEsol relaxation, in VASP, 8 runs (200 atoms): 685 to 5,969 s each on 32 vCPUs (AMD EPYC, Intel Xeon).", "r²SCAN single point with optical matrix elements, in VASP, 6 runs (200 atoms): 2,024 to 3,708 s each on 32 vCPUs (AMD EPYC, Intel Xeon).", "PBEsol single point with optical matrix elements, in VASP, 6 runs (200 atoms): 1,093 to 2,706 s each on 32 vCPUs (AMD EPYC).", "LDA single point with optical matrix elements, in VASP, 6 runs (200 atoms): 1,403 to 3,783 s each on 32 vCPUs (AMD EPYC, Intel Xeon)."]}